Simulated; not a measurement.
{"formula": "Zr4CuN2", "space_group": "Cmcm", "property": "relaxed structure and formation energy", "method": {"name": "r²SCAN", "program": "dft", "known_error": "On compounds other than oxides and halides in our tests, it missed measured formation enthalpies by 0.06 eV per atom and volumes by 1.6% on average. Its competing phases and elements may have used any of our builds. Put on one zero, their energies agreed within 0.13 meV per atom in nine of ten, but about one magnetic run in fifty ended in another state."}, "notes": ["A learned potential took the relaxation's first steps, and DFT finished it. No distortion of lower symmetry was looked for, except any that an order of spins or orbitals brings, so the crystal may be unstable against one.", "The hull is built from a list of measured and predicted phases of these elements, in the same method. Most of those were relaxed by a learned potential and then loosely by DFT, which in a few left the potential's cell as it was.", "In our tests the cohesive energies of 22 transition metals missed by 0.4 eV per atom on average, and a compound carries its elements' errors in proportion.", "The states at the Fermi level are averaged over about 0.1 eV.", "A label such as Zr1 counts that element's sites, in the structure's order.", "The formation energy is relative to ω-Zr (lower in r²SCAN than its usual form), fcc Cu and N₂ molecules.", "Our list of phases has no other structure of this formula, so none was compared."], "values": {"formation_energy_eV_per_atom": -1.241, "energy_above_hull_meV_per_atom": 0, "cohesive_energy_eV_per_atom": 6.42, "band_gap_eV": 0.0, "states_at_fermi_level_per_eV_per_atom": 0.4, "unenhanced_sommerfeld_coefficient_mJ_per_K2_per_mol_of_atoms": 0.95, "density_g_per_cm3": 7.08, "volume_Å3_per_atom": 15.3, "magnetic_order": "none", "dimensions_of_bonding": 3, "is_polar": false, "nearest_neighbours_Å": {"Zr–N": 2.26, "Zr–Cu": 2.66}, "neighbours": {"Zr1": "4 N at 2.33 Å, 12 Zr at 3.16 to 3.44 Å and 2 Cu at 3.19 Å", "Zr2": "2 N at 2.30 Å (145° apart), 2 Cu at 2.66 Å and 10 Zr (4 at 3.16, 2 at 3.32 and 4 at 3.44 Å)", "Zr3": "3 N (2 at 2.26 and 1 at 2.29 Å), 2 Cu at 2.70 Å and 10 Zr at 3.02 to 3.36 Å", "Cu": "8 Zr (2 at 2.66, 4 at 2.70 and 2 at 3.19 Å)", "N": "6 Zr at 2.26 to 2.33 Å [NZr₆ octahedron, angles 83 to 96°]"}, "shortest_distances_of_other_pairs_Å": {"Cu–Cu": 3.32}, "lowest_mixture_of_other_formulas": [{"formula": "Zr3CuN", "space_group": "Cmcm", "share_of_atoms": 0.714, "formation_energy_eV_per_atom": -0.948, "structure_is_from": "Alexandria"}, {"formula": "ZrN", "space_group": "P6_3/mmc", "share_of_atoms": 0.286, "formation_energy_eV_per_atom": -1.953, "structure_is_from": "our own calculations"}], "energy_above_that_mixture_meV_per_atom": -6}, "structure": {"cell": {"a": 3.317, "b": 11.075, "c": 11.663}, "sites": [["Zr", "4a", 0, 0, 0], ["Zr", "4c", 0, 0.4291, 0.25], ["Zr", "8f", 0, 0.2622, 0.6077], ["Cu", "4c", 0, 0.1167, 0.25], ["N", "8f", 0, 0.3672, 0.0615]], "relaxed_in": "r²SCAN", "before_relaxation": {"source": "a calculated one from the Alexandria database", "space_group": "Cmcm", "cell": {"a": 3.334, "b": 11.137, "c": 11.726}, "sites": [["Zr", "4a", 0, 0, 0], ["Zr", "4c", 0, 0.4284, 0.25], ["Zr", "8f", 0, 0.2621, 0.6073], ["Cu", "4c", 0, 0.116, 0.25], ["N", "8f", 0, 0.367, 0.0617]]}}, "notes_on_the_results": {"notes": ["Through its 4 N, Zr1 shares edges with 4 Zr, and corners with 12 Zr (Zr–N–Zr 93 to 176°). Through its 2 N, Zr2 shares corners with 10 Zr (Zr–N–Zr 88 to 167°). Through its 3 N, Zr3 shares edges with 3 Zr, and corners with 9 Zr (Zr–N–Zr 88 to 176°). That count leaves out Cu.", "The ZrN in the mixture lies 16 meV per atom below a measured form, which is in space group Fm-3m (COD 1538058).", "The relaxed crystal is itself among the listed phases, one from Alexandria.", "No lower state came from starting with parallel spins."]}, "run_times": {"relaxation_and_ground_state": ["The learned potential PET-MAD, first guess at the structure, which DFT may not use (14 atoms): 8 s on 4 vCPUs (AMD EPYC).", "r²SCAN single point, 5 runs (14 atoms): from 22 s (48 k-points, spin-polarised) to 44 s (225 k-points, light settings) on 4 vCPUs, summing to 2.8 min.", "r²SCAN relaxation (14 atoms, 192 k-points, 5 steps): 43 s on 4 vCPUs (AMD EPYC 7R32).", "r²SCAN single point with band energies (14 atoms, 240 k-points, bands at 206 k-points): 46 s on 4 vCPUs (Intel Xeon 6975P-C).", "Together these used 18 vCPU-minutes."]}}